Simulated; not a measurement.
{"formula": "GaMoSbO6", "space_group": "P4_2nm", "property": "band gap and magnetic moments under pressure", "method": {"name": "r²SCAN, from cells of slightly less and more volume with the shape and atoms relaxed, at 0 K", "program": "dft", "known_error": "In our tests of r²SCAN on nine mostly stiff crystals without moments, the gap's dE/d ln V was on average 1.0 eV from the measured one and its dE/dP 7 meV per GPa, though a soft crystal's error per GPa can be many times that, and those tests say nothing of a magnet's slopes."}, "notes": ["The slopes leave out spin–orbit coupling, which can change them.", "The remaining notes are on the crystal's structure and ground state.", "r²SCAN can choose the wrong magnetic order, or give one to a crystal that really has none."], "caution": "Some of these results are doubtful; see the notes after them.", "values": {"gap_slope_with_pressure_meV_per_GPa": -3.6, "gap_slope_with_log_volume_eV": 0.79, "least_direct_gap_slope_with_log_volume_eV": 1.65, "log_moment_slope_with_log_volume": 0.13, "hydrostatic_bulk_modulus_GPa": 221}, "structure": {"cell": {"a": 4.621, "c": 9.297}, "sites": [["Ga", "2a", 0, 0, 0], ["Mo", "2a", 0, 0, 0.3324], ["Sb", "2a", 0, 0, 0.6658], ["O", "4c", 0.194, 0.194, 0.8331], ["O", "4c", 0.1958, 0.1958, 0.1629], ["O", "4c", 0.1976, 0.1976, 0.5016]], "relaxed_in": "r²SCAN", "starting_structure": "a calculated one from the Alexandria database"}, "ground_state": {"method": "r²SCAN", "program": "dft", "energy_above_hull_meV_per_atom": 60, "band_gap_eV": 0.51, "band_gap_with_spin_orbit_eV": 0.51, "magnetic_order": "antiferromagnetic"}, "notes_on_the_results": {"notes": ["With 2% less and more volume (steps of 0.02 in ln V), and the shape and atoms relaxed, in the same magnetic order, the pressure changes by +4.65 and −4.19 GPa, which is a bulk modulus of 221 GPa. Each 1% of volume changes a by 0.39% and c by 0.21%.", "The r²SCAN gap changes by −15 meV when squeezed and by +16 meV when stretched, so dE/d ln V is 0.79 eV and dE/dP is −3.6 meV per GPa.", "The least direct gap changes by −32 meV when squeezed and by +34 meV when stretched, so its dE/d ln V is 1.65 eV and its dE/dP is −7.4 meV per GPa.", "The integral of the spin density's size, which is 0.22 μB per atom, changes by −0.23% when squeezed and by +0.30% when stretched, so d ln m/d ln V is 0.13.", "Its elastic constants didn't settle whether the structure is mechanically stable, and these results are for it with its symmetry kept.", "A slope of under 1 eV in the volume is within the method's error, so even its sign is unsure.", "The remaining notes are on the crystal's structure and ground state.", "In its magnetic order, a distortion strains the crystal by up to 0.6% and shifts atoms by up to 0.02 Å, which is averaged out in the structure that is given.", "Without a U, the gap in r²SCAN of a compound with moments on an open d shell can be several times too narrow."]}, "run_times": {"this_property": ["r²SCAN relaxation in a fixed cell, 7 runs (36 atoms, 90 k-points, spin-polarised): from 44 s (4 steps) to 2.4 min (5 steps) on 16 vCPUs, summing to 11 min.", "r²SCAN single point with band energies, 3 runs (36 atoms, 90 k-points, spin-polarised): from 32 s (bands at 38 k-points) to 91 s (bands at 48 k-points) on 16 vCPUs, summing to 2.7 min.", "Together these used 3.7 vCPU-hours."]}}